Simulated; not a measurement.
{"formula": "SnGeSe2", "space_group": "Pmc2_1", "property": "infrared spectrum", "method": {"name": "r²SCAN+rVV10, from the harmonic vibrations at Γ and the Born charges, with the response to a field in r²SCAN", "program": "dft", "known_error": "In our tests of r²SCAN on 200 measured infrared and Raman lines of 41 crystals, half of the frequencies were within 1.6% and nine in ten within 7%, soft ones worst, but no intensity was compared with a measurement."}, "notes": ["By symmetry, the optical modes are 4A2, seen in Raman spectra alone; and 7A1 + 3B1 + 7B2, seen in both Raman and infrared spectra.", "Only a few kinds of bond are examined in naming a mode's motion, so it may also stretch others.", "The lines are at their harmonic, transverse frequencies. Stability away from Γ wasn't calculated. Intensities are areas, averaged over directions and for a mole of the formula as it's written. A relative one has the largest as 100, and is null where symmetry forbids the line. Brackets give the direction of the field that is absorbed. Only the main shares of the kinetic energy are given.", "The values leave out spin–orbit coupling."], "caution": "The crystal's structure or ground state is in some doubt; see the notes after the results.", "values": {"infrared_active_lines": 17, "strongest_line_cm-1": 140, "its_intensity_km_per_mol": 505, "total_intensity_km_per_mol": 1408, "highest_polar_longitudinal_frequency_cm-1": 222, "lines": [{"frequency_cm-1": 35, "symmetry": "A2", "relative_intensity": null, "raman_active": true, "kinetic_energy": "Sn 44%, Se 40%, Ge 16%"}, {"frequency_cm-1": 36, "symmetry": "A1 (∥ c)", "relative_intensity": 1, "raman_active": true, "kinetic_energy": "Sn 52%, Se 35%"}, {"frequency_cm-1": 58, "symmetry": "B2 (∥ b)", "relative_intensity": 0, "raman_active": true, "kinetic_energy": "Se 42%, Sn 31%, Ge 28%"}, {"frequency_cm-1": 63, "symmetry": "A2", "relative_intensity": null, "raman_active": true, "kinetic_energy": "Ge 38%, Se 32%, Sn 30%"}, {"frequency_cm-1": 65, "symmetry": "B1 (∥ a)", "relative_intensity": 2, "raman_active": true, "kinetic_energy": "Sn 41%, Ge 32%, Se 27%"}, {"frequency_cm-1": 72, "symmetry": "A1 (∥ c)", "relative_intensity": 4, "raman_active": true, "kinetic_energy": "Se 41%, Ge 31%, Sn 28%"}, {"frequency_cm-1": 75, "symmetry": "A1 (∥ c)", "relative_intensity": 1, "raman_active": true, "kinetic_energy": "Se 38%, Sn 32%, Ge 30%"}, {"frequency_cm-1": 82, "symmetry": "B2 (∥ b)", "relative_intensity": 3, "raman_active": true, "kinetic_energy": "Se 45%, Sn 34%, Ge 21%"}, {"frequency_cm-1": 89, "symmetry": "B2 (∥ b)", "relative_intensity": 8, "raman_active": true, "kinetic_energy": "Sn 42%, Se 37%, Ge 22%"}, {"frequency_cm-1": 136, "symmetry": "A1 (∥ c)", "relative_intensity": 50, "raman_active": true, "kinetic_energy": "Se 68%, Sn 30%"}, {"frequency_cm-1": 140, "symmetry": "B1 (∥ a)", "relative_intensity": 100, "raman_active": true, "kinetic_energy": "Se 54%, Ge 30%, Sn 16%", "motion": "stretches Ge–Se"}, {"frequency_cm-1": 143, "symmetry": "A2", "relative_intensity": null, "raman_active": true, "kinetic_energy": "Se 59%, Ge 24%, Sn 17%"}, {"frequency_cm-1": 148, "symmetry": "A2", "relative_intensity": null, "raman_active": true, "kinetic_energy": "Se 70%, Ge 22%", "motion": "stretches Ge–Se"}, {"frequency_cm-1": 152, "symmetry": "B2 (∥ b)", "relative_intensity": 0, "raman_active": true, "kinetic_energy": "Se 61%, Sn 30%"}, {"frequency_cm-1": 152, "symmetry": "B1 (∥ a)", "relative_intensity": 3, "raman_active": true, "kinetic_energy": "Se 74%, Ge 17%", "motion": "stretches Ge–Se"}, {"frequency_cm-1": 164, "symmetry": "B2 (∥ b)", "relative_intensity": 47, "raman_active": true, "kinetic_energy": "Se 71%, Sn 24%"}, {"frequency_cm-1": 166, "symmetry": "A1 (∥ c)", "relative_intensity": 0, "raman_active": true, "kinetic_energy": "Se 73%, Sn 24%"}, {"frequency_cm-1": 185, "symmetry": "A1 (∥ c)", "relative_intensity": 23, "raman_active": true, "kinetic_energy": "Se 56%, Ge 44%", "motion": "stretches Ge–Se"}, {"frequency_cm-1": 195, "symmetry": "B2 (∥ b)", "relative_intensity": 19, "raman_active": true, "kinetic_energy": "Se 50%, Ge 49%", "motion": "stretches Ge–Se"}, {"frequency_cm-1": 202, "symmetry": "A1 (∥ c)", "relative_intensity": 16, "raman_active": true, "kinetic_energy": "Ge 57%, Se 43%", "motion": "stretches Ge–Se"}, {"frequency_cm-1": 222, "symmetry": "B2 (∥ b)", "relative_intensity": 0, "raman_active": true, "kinetic_energy": "Se 50%, Ge 46%", "motion": "stretches Ge–Se"}]}, "structure": {"cell": {"a": 3.951, "b": 4.58, "c": 11.187}, "sites": [["Sn", "2a", 0, 0.1354, 0], ["Ge", "2b", 0.5, 0.3762, 0.2366], ["Se", "2a", 0, 0.261, 0.7542], ["Se", "2b", 0.5, 0.2692, 0.4585]], "relaxed_in": "r²SCAN+rVV10", "starting_structure": "a calculated one from the Materials Project"}, "ground_state": {"method": "r²SCAN+rVV10", "program": "dft", "energy_above_hull_meV_per_atom": 21, "magnetic_order": "none"}, "notes_on_the_results": {"notes": ["The Born charges, as means over directions and each element's atoms, are 3.68 for Sn, 2.61 for Ge and −3.15 for Se. A line's dipole needn't follow from the mean Born charges, since their principal values run from 1.72 to 3.26 for Ge and from −4.09 to −2.14 for Se.", "The remaining notes are on the crystal's structure and ground state.", "At its size, the gap in r²SCAN+rVV10 is typically 20 to 40% too narrow, by our tests, and can be under half the real one."]}, "run_times": {"this_property": ["r²SCAN+rVV10 finite-difference Γ-point phonons with their ground state (8 atoms, 120 k-points): 8.1 min on 4 vCPUs (Intel Xeon Platinum 8375C).", "r²SCAN DFPT permittivity and Born charges with their ground state (8 atoms, 120 k-points, 360-point k-mesh for the density and further k-points of its own for the field's response): 7.8 min on 4 vCPUs (Intel Xeon 6975P-C).", "Together these used 63 vCPU-minutes."]}}